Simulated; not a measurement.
{"fragment": "cyclo[CH(O)CHCHCHCH]", "formula": "C5H5O", "face": "Ru(10-11)", "about": "Part of a network of reactions for the thermal atomic layer deposition of Ru on itself. The slab was cut from the crystal at rev-vdW-DF2's lattice (a = 2.711, c = 4.276 Å), and is 6.5 Å thick, with its lowest 50% of atoms held. In rev-vdW-DF2 its surface energy is 10% above that of the lowest face that was tried, (0001). In rev-vdW-DF2's tests of this slab with Cl, CO and an adatom, a finer k-mesh than the energies' moved an energy of adsorption by up to 0.02 eV (1.0%), a wider cell (where the site was the same) by 0.008 eV (0.4%), and more held layers by 0.09 eV (4.8%), where the percentages are of those energies' mean size.", "method": "Plane-wave PAW DFT. rev-vdW-DF2 made the structures and vibrations, from starts that learned potentials proposed, and r²SCAN+rVV10, optB88-vdW and RPBE are single points on those structures. optB88-vdW is close kin to rev-vdW-DF2, so their agreement shows little, and RPBE has no dispersion, so it binds large fragments too weakly. A star marks what is adsorbed. Each fragment is alone in its cell on a clean face, where a film that grows is crowded and rough. Energies are electronic, with no zero-point energy unless they say so. The slab is Ru56, with its lowest 28 atoms held, in a cell of 0.93 nm² by 22.5 Å, with a dipole correction. Its k-mesh is 2×2 shifted for structures and 3×3 for energies, which are extrapolated from a Gaussian smearing of 0.2 eV. Each energy had a search for lower electronic states. rev-vdW-DF2's also tested for a magnet, and the other methods have spin only where it found one. Free molecules and solids were relaxed in rev-vdW-DF2 too, in cells and meshes of their own, and each method has one cutoff for them and the slab. Atoms count as bonded within 1.22 times the sum of their covalent radii plus 0.1 Å, and hollows of different stacking aren't told apart. Wavenumbers are with the slab held still, so by the reduced mass the stretch of a bond to one of its atoms is too low, by up to about half where that atom is much the lighter.", "search": "The learned potential PET-MAD relaxed 112 starts, which were made by docking it at random sites. It then tried 96 changes to the lowest. Another learned potential relaxed 144 more starts. DFT relaxed 5 of the proposed structures.", "known_errors": ["Against 9 binding energies of H, O and small molecules on Ru, Rh and Ir, derived from measurements, the mean absolute error was 0.33 eV (29% of the mean size) in rev-vdW-DF2, 0.49 (43%) in r²SCAN+rVV10, 0.33 (29%) in optB88-vdW and 0.29 (25%) in RPBE. In rev-vdW-DF2, all of them were too strong. RPBE's error is mostly that of NH₃ and two alkanes, which it binds too weakly or not at all. In rev-vdW-DF2, 7 differences between them of over 0.2 eV (0.61 on average) were 25% off, and 100% had the right sign. So rev-vdW-DF2 missed our pass mark (0.2 eV and 25%, with differences under 50% off and 85% right in sign). Trends between faces are barely tested. No measured case had a halogen, a precursor or a large ligand, or was on Mo or a compound.", "A random 75 early fragments were searched again, about three times as hard and from another seed. In rev-vdW-DF2 that found a state over 0.1 eV lower (3% of a mean formation energy) in 6 of them, by at most 0.8 eV. The larger ones among them had had about 50 to 65 starts on PET-MAD, where later ones have 112."], "first_starts_that_became_something_else_on_PET-MAD": {"cyclo[C(O)CHCHCHCH]* + H*": 12, "cyclo[CCHCH(O)CHCH]* + H*": 5, "CHCHCHCHCO* + H*": 4, "CHCHCHCHCHO*": 2, "others": 2}, "formation_energy_eV": {"reaction": "H2O(g) + 5 CH4(g) → cyclo[CH(O)CHCHCHCH]* + 8.5 H2(g)", "rev-vdW-DF2": 3.81, "r²SCAN+rVV10": 4.29, "optB88-vdW": 3.87, "RPBE": 6.23, "range": "2.42 eV, 53% of their mean size (0.48 eV without RPBE)", "signs": "agree"}, "in_rev-vdW-DF2": {"bonded": "O to 2 Ru; C to 1 Ru (×4)", "bonds_to_the_slab_Å": {"O1–Ru(s)": [2.08, 2.08], "C4–Ru(s)": [2.13], "C6–Ru(s)": [2.26], "C8–Ru(s)": [2.24], "C10–Ru(s)": [2.13]}, "own_bonds_Å": {"O1–C2": 1.45, "C2–C4": 1.53, "C4–C6": 1.48, "C6–C8": 1.44, "C2–C10": 1.53, "C8–C10": 1.49}, "bader_charge_e": -0.92, "bader_charges_e": {"O1": -0.98, "C2": 0.46, "C4": -0.14, "C6": -0.14, "C8": -0.14, "C10": -0.14}, "work_function_eV": {"clean": 5.2, "with_it": 4.47}, "d_band_centre_of_the_bonded_atoms_when_clean_eV": -1.38, "largest_move_of_a_slab_atom_Å": 0.11, "wavenumbers_cm-1": "81 135 200 313 342 392 434 468 561 564 681 694 752 823 843 926 931 933 937 958 1024 1026 1159 1224 1229 1248 1286 1323 2826 3011 3015 3047 3061", "poses_and_their_eV_above_it_on_the_structures_mesh": [["O to 2 Ru; C to 1 Ru (×4)", 0.0], ["O to 2 Ru; C to 1 Ru (×4)", 0.02], ["O to 2 Ru; C to 1 Ru (×4)", 0.06], ["O to 1 Ru; C to 1 Ru (×2); C to 2 Ru (×2)", 0.08], ["O to 1 Ru; C to 1 Ru (×4)", 0.35]], "structure_Å": "O1 0.00 0.00 1.53; C2 1.29 0.00 2.19; H3 1.04 0.00 3.27; C4 2.18 1.21 1.85; H5 1.91 2.15 2.33; C6 3.57 0.74 2.05; H7 4.32 1.34 2.57; C8 3.58 -0.70 2.05; H9 4.34 -1.29 2.58; C10 2.19 -1.19 1.85; H11 1.94 -2.13 2.34; Ru(s) -0.48 1.40 0.07; Ru(s) -0.48 -1.40 0.07; Ru(s) 2.17 1.39 -0.28; Ru(s) 4.44 -0.01 0.11; Ru(s) 2.17 -1.39 -0.28"}, "run_times": ["a search for a fragment's poses with the learned potential PET-MAD (67 atoms): 864 s on 16 vCPUs (Intel Xeon).", "relaxations with a learned potential, and not DFT (67 atoms): 11 s on one shared H100.", "rev-vdW-DF2 relaxation of a slab, 6 runs (56 to 67 atoms): 27 to 180 s each on 16 vCPUs (AMD EPYC, Intel Xeon).", "rev-vdW-DF2 single point on a slab, with a search for lower electronic states, 3 runs (56 to 67 atoms): 19 to 329 s each on 16 vCPUs (AMD EPYC).", "r²SCAN+rVV10 single point on a slab, with a search for lower electronic states, 2 runs (56 to 67 atoms): 134 to 417 s each on 16 vCPUs (AMD EPYC, Intel Xeon).", "optB88-vdW single point on a slab, with a search for lower electronic states, 2 runs (56 to 67 atoms): 41 to 45 s each on 16 vCPUs (AMD EPYC).", "RPBE single point on a slab, with a search for lower electronic states, 2 runs (56 to 67 atoms): 27 to 65 s each on 16 vCPUs (AMD EPYC, Intel Xeon).", "rev-vdW-DF2 force constants of an adsorbate by finite differences in the DFT code, 2 runs (67 atoms): 361 to 556 s each on 16 vCPUs (AMD EPYC, Intel Xeon)."]}